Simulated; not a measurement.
{"material": "amorphous In₆₁Ga₂₉Sn₁₀ oxide", "nominal_atomic_percent": {"Ga": 11.37, "In": 23.92, "O": 60.78, "Sn": 3.92}, "how_its_cells_were_made": "The learned potential PET-MAD-S 1.6 cooled 6 melts of about 100 atoms (starting temperature 3100 to 3600 K) at 68 to 79 K/ps, with its pressure corrected to DFT's, to 45% of their starting temperature, and then to 300 K in a few ps. VASP, in r²SCAN+rVV10 without spin, then relaxed each glass's atoms and volume at 0 K. Springs kept the hot anions from pairing. So fast a quench leaves more disorder than a real glass has, and the composition may really crystallise or unmix.", "cell": "Number 4 of 6. One cell's values scatter about the glass's.", "atoms_in_the_cell": {"Ga": 12, "In": 24, "O": 62, "Sn": 4}, "structure": {"method": "A learned potential's quench, last relaxed in r²SCAN+rVV10 by our DFT code.", "cubic_cell_side_angstrom": 10.981, "positions_angstrom": {"Ga": [[6.11, 0.04, 6.81], [4.52, 6.08, 4.27], [2.37, 3.95, 4.95], [9.7, 2.14, 4.42], [3.06, 0.59, 5.98], [1.82, 8.15, 10.34], [0.8, 3.31, 2.19], [0.55, 2.22, 7.07], [4.27, 0.64, 0.35], [9.63, 6.37, 8.02], [10.57, 5.84, 0.13], [3.35, 1.55, 3.1]], "In": [[2.85, 3.04, 9.97], [2.07, 10.83, 9.05], [0.54, 10.71, 4.53], [10.07, 2.47, 9.85], [4.08, 8.82, 2.71], [7.28, 8.35, 8.47], [8.86, 4.36, 2.19], [3.56, 8.43, 6.78], [6.77, 1.32, 3.67], [2.76, 5.78, 1.34], [7.43, 5.94, 5.78], [0.17, 8.76, 7.08], [8.05, 3.11, 7.14], [5.24, 3.76, 1.5], [7.26, 6.8, 2.55], [1.07, 10.9, 1.07], [10.49, 5.49, 4.93], [4.77, 3.45, 6.85], [1.43, 5.22, 7.91], [8.29, 9.28, 4.95], [7.46, 4.89, 10.23], [1.68, 7.62, 4.14], [6.66, 1.29, 9.57], [9.49, 10.01, 9.92]], "O": [[2.17, 2.98, 3.35], [9.98, 10.04, 1.02], [9.69, 8.49, 8.53], [7.9, 7.86, 6.44], [6.19, 6.76, 4.36], [5.03, 2.31, 3.15], [4.78, 10.54, 1.94], [7.0, 4.96, 1.41], [0.23, 0.32, 9.92], [5.55, 10.59, 10.37], [7.23, 10.45, 8.13], [6.7, 10.7, 5.07], [2.74, 1.17, 1.37], [4.3, 10.43, 6.77], [6.04, 1.8, 7.44], [3.97, 4.81, 5.41], [9.18, 4.97, 6.66], [9.27, 6.54, 1.39], [2.46, 9.76, 10.96], [2.88, 6.64, 10.33], [8.04, 2.39, 5.14], [2.97, 6.57, 7.47], [1.54, 5.52, 4.28], [10.63, 7.43, 3.91], [2.75, 0.17, 4.19], [8.02, 6.37, 8.9], [2.52, 7.64, 2.19], [10.92, 5.79, 9.28], [4.4, 5.42, 2.58], [5.22, 7.81, 8.15], [0.07, 6.68, 6.76], [3.8, 7.82, 4.62], [10.41, 3.64, 3.48], [5.75, 8.0, 1.68], [0.24, 1.67, 5.29], [3.25, 3.86, 0.75], [7.77, 3.09, 9.24], [1.78, 8.82, 8.53], [5.48, 2.14, 0.19], [8.07, 2.44, 2.33], [8.52, 5.52, 3.96], [10.93, 1.9, 1.22], [1.0, 3.12, 8.99], [5.46, 5.33, 10.26], [10.04, 9.93, 5.78], [1.09, 3.89, 6.35], [3.56, 4.27, 8.42], [0.8, 9.59, 2.78], [1.74, 9.09, 5.71], [7.36, 10.96, 2.07], [3.43, 2.34, 5.75], [8.63, 0.93, 10.57], [7.78, 8.88, 10.56], [8.35, 8.59, 2.98], [0.32, 7.66, 0.35], [1.65, 0.66, 7.19], [9.7, 0.53, 3.48], [9.82, 2.11, 7.77], [3.51, 1.16, 9.62], [6.46, 4.56, 6.96], [0.8, 4.93, 1.28], [9.44, 4.22, 0.07]], "Sn": [[10.21, 8.27, 2.11], [6.48, 9.66, 0.88], [4.33, 6.18, 8.95], [9.08, 0.87, 1.6]]}}, "density": {"method": "The volume that VASP's r²SCAN+rVV10 gave after the learned potential's quench.", "known_error": "It was 4% from the measured density (root mean square) in 45 oxide glasses and dense films.", "g_per_cm3": 6.34}, "thermal_conductivity": {"method": "Calculated by the harmonic theory of Allen and Feldman, in r²SCAN+rVV10 without spin, by our plane-wave PAW DFT code. That relaxed the cell's atoms again at its volume, to 0.003 eV/Å, and found its force constants by perturbation theory, at 500 eV and Γ. They were interpolated to 4×4×4 wavevectors, with the long-ranged forces of the Born charges. A mode's diffusivity sums its couplings to the others by the heat flux, and we gave that sum's delta function a Gaussian's standard deviation of 0.99 meV, which is four spacings of the lower half of the modes. The modes have Bose–Einstein statistics, and the structure is frozen at every temperature. Anharmonicity, the long free paths of sound waves, any electrons' heat and a film's interfaces are left out.", "known_error": "It usually reads low, and it failed its check on films. For about 55 bulk oxide glasses at room temperature, it gave a median 0.8 of the measured value, and 0.65 to 1.1 for eight in ten. About a quarter of those were measured as diffusivities, which we multiplied by our own heat capacities. For 19 oxide and nitride films the median was 0.8 too, but that range was 0.5 to 1.6, and it predicted the changes between one laboratory's films no better than assuming none. In–Zn and In–Ga–Zn oxides read 0.45 to 0.75, and no oxide of Hf or Zr could be checked. Other temperatures are nearly unchecked, and the cold values can be much lower still, as Si₃N₄'s was at 100 K.", "at_300_k_w_per_m_k": 0.752, "along_x_y_and_z_at_300_k_w_per_m_k": [0.777, 0.726, 0.753], "by_temperature_w_per_m_k": {"100 K": 0.427, "150 K": 0.557, "200 K": 0.646, "250 K": 0.709, "300 K": 0.752, "400 K": 0.805, "500 K": 0.834, "600 K": 0.851}}, "dielectric_response": {"method": "Perturbation theory in r²SCAN+rVV10 by our DFT code, on a shifted 2×2×2 mesh, with the ions' part from the harmonic modes at Γ. One soft mode can dominate that part in a cell.", "known_error": "These weren't themselves checked against measurements. In 356 oxide cells both constants were a median 2% above those of a method in VASP, whose static constant erred by about 25% against measured oxides. That one was 1.6 to 1.8 times too high for five of nine films with much La or Zr, and only 0.4 to 0.6 of the four highest measured constants, those of Nb₂O₅, SrTa₂O₆, LaLuO₃ and a bismuth borate.", "electronic_dielectric_constant": 4.19, "static_dielectric_constant": 13.5, "mean_born_charges_e": {"Ga": 2.98, "In": 3.26, "O": -2.09, "Sn": 3.86}}, "run_times": ["r²SCAN+rVV10 relaxation, perturbation theory with a field and Allen–Feldman sums in our DFT code (102 atoms): 745 s on 16 vCPUs (AMD EPYC)."]}